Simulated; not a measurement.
{"formula": "C19H15N3O", "space_group": "P-1", "property": "band gap", "method": {"name": "HSE06, without phonons or spin–orbit coupling, but for the values that name the coupling", "program": "dft", "known_error": ""}, "notes": ["Coordinates of k are in the reciprocal axes of the conventional cell."], "structure": {"cell": {"a": 7.24, "b": 7.704, "c": 12.844, "alpha": 81.6, "beta": 86.58, "gamma": 83.24}, "sites": [["C", "2i", 0.0623, 0.3084, 0.2834], ["C", "2i", 0.1549, 0.0687, 0.1708], ["C", "2i", 0.1894, 0.3257, 0.027], ["C", "2i", 0.2019, 0.1438, 0.0593], ["C", "2i", 0.2074, 0.168, 0.262], ["C", "2i", 0.2315, 0.1842, 0.5989], ["C", "2i", 0.2159, 0.7658, 0.131], ["C", "2i", 0.2389, 0.3923, 0.9242], ["C", "2i", 0.2318, 0.0136, 0.3504], ["C", "2i", 0.247, 0.0174, 0.4573], ["C", "2i", 0.258, 0.0265, 0.987], ["C", "2i", 0.2591, 0.8567, 0.3063], ["C", "2i", 0.2983, 0.2767, 0.8523], ["C", "2i", 0.2782, 0.829, 0.0174], ["C", "2i", 0.2831, 0.856, 0.5224], ["C", "2i", 0.3051, 0.0962, 0.8834], ["C", "2i", 0.2952, 0.6954, 0.3705], ["C", "2i", 0.3056, 0.7, 0.478], ["C", "2i", 0.3851, 0.2443, 0.2395], ["H", "2i", 0.0026, 0.0634, 0.1828], ["H", "2i", 0.0674, 0.7465, 0.1369], ["H", "2i", 0.1276, 0.1069, 0.6429], ["H", "2i", 0.1417, 0.4165, 0.0827], ["H", "2i", 0.1976, 0.322, 0.6091], ["H", "2i", 0.1988, 0.7707, 0.9642], ["H", "2i", 0.2338, 0.5329, 0.8991], ["H", "2i", 0.2938, 0.85, 0.6064], ["H", "2i", 0.2952, 0.6398, 0.1589], ["H", "2i", 0.3384, 0.3293, 0.7723], ["H", "2i", 0.3135, 0.5714, 0.3391], ["H", "2i", 0.332, 0.5767, 0.5302], ["H", "2i", 0.3516, 0.0056, 0.8276], ["H", "2i", 0.3707, 0.135, 0.6263], ["H", "2i", 0.424, 0.7796, 0.0034], ["O", "2i", 0.2245, 0.1779, 0.4888], ["N", "2i", 0.052, 0.5797, 0.7014], ["N", "2i", 0.2521, 0.893, 0.1979], ["N", "2i", 0.4725, 0.7006, 0.7744]], "relaxed_in": "r²SCAN+rVV10", "starting_structure": "a measured one from the Crystallography Open Database"}, "values": {"band_gap_eV": 3.94, "gap_type": "indirect, but nearly direct", "valence_top_at": "zone-boundary point k = (0.5, 0.5, 0.5)", "conduction_bottom_at": "zone-boundary point k = (0.5, 0.5, 0)", "least_direct_gap_eV": 3.95, "least_direct_gap_at": "zone-boundary point k = (0.5, 0.5, 0.5)", "band_gap_with_spin_orbit_eV": 3.94}, "ground_state": {"method": "r²SCAN+rVV10", "program": "dft", "energy_above_hull_meV_per_atom": 254, "band_gap_eV": 3.09, "magnetic_order": "none"}, "notes_on_the_results": {"notes": ["At their nearest, the two edges' k-points lie 0.25 Å⁻¹ apart.", "Spin–orbit coupling doesn't change the gap in r²SCAN on this structure, and so is taken not to change HSE06's.", "The remaining notes are on the crystal's structure and ground state.", "Its volume ends 8% smaller than in the measured structure from which it began. The calculation leaves out thermal and zero-point expansion."]}, "run_times": {"this_property": ["HSE06 single point with band energies (76 atoms, 8 k-points, bands at 4 k-points): 39 s on 32 vCPUs (Intel Xeon).", "r²SCAN single point, 2 runs (76 atoms): 7 s (18 k-points) and 16 s (60 k-points) on 16 vCPUs (AMD EPYC).", "r²SCAN single point with band energies, 3 runs (76 atoms, 18 k-points): from 12 s (bands at 29 k-points) to 22 s (bands at 96 k-points) on 16 vCPUs (AMD EPYC), summing to 53 s.", "r²SCAN+SOC single point with band energies (76 atoms, 18 k-points, with a search for the band edges over many further k-points): 28 s on 16 vCPUs (AMD EPYC).", "Together these used 49 vCPU-minutes.", "Of these, the runs added for a study of the band edges with spin–orbit coupling (methods run: r²SCAN, r²SCAN+SOC) used 28 vCPU-minutes.", "A calculation may also rest on runs that weren't added for it."]}}